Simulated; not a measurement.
{"formula": "Pb4(BO3)2(SO4)", "space_group": "P2_1/c", "property": "relaxed structure and ground state", "method": {"name": "PBEsol", "program": "dft", "in_general": "The crystal is relaxed with density functional theory in a plane-wave PAW code, using PBEsol, a GGA functional, with spin. DFT starts from a learned potential's guess (PET-MAD or PET-OMat) where that lies near the starting structure, and from the starting structure too where the guess goes far. A few collinear magnetic orders are tried wherever a moment survives, and the relaxation keeps the starting symmetry unless such an order lowers it. All this is at 0 K, for perfectly ordered crystals, without zero-point energy, spin–orbit coupling, a Hubbard U or long-range dispersion forces.", "caveats": ["Spin–orbit coupling, which is left out, may narrow this gap. In our tests on 186 insulators with lead, pooled over methods from PBE and r²SCAN to hybrids and G₀W₀, it took 0.3 eV off the gap in the median, and up to 1.4."]}, "values": {"volume_Å3_per_atom": 14.59, "density_g_per_cm3": 6.98, "formation_energy_eV_per_atom": -1.698, "band_gap_eV": 2.96, "least_direct_gap_eV": 3.09, "magnetic_order": "none"}, "structure": {"cell": {"a": 6.924, "b": 15.937, "c": 9.537, "beta": 109.52}, "sites": [["Pb", "4e", -0.0015, 0.1835, 0.4252], ["Pb", "4e", 0.1375, 0.0625, 0.7957], ["Pb", "4e", 0.349, 0.0688, 0.1993], ["Pb", "4e", 0.4573, 0.6685, 0.9104], ["B", "4e", 0.2044, 0.244, 0.2287], ["B", "4e", 0.2671, 0.502, 0.9995], ["S", "4e", 0.2852, 0.6297, 0.5081], ["O", "4e", 0.0573, 0.2026, 0.7465], ["O", "4e", 0.0869, 0.5934, 0.5058], ["O", "4e", 0.1825, 0.5096, 0.8459], ["O", "4e", 0.2327, 0.0689, 0.5727], ["O", "4e", 0.2583, 0.2436, 0.1028], ["O", "4e", 0.2837, 0.1817, 0.3356], ["O", "4e", 0.2952, 0.7216, 0.5438], ["O", "4e", 0.3111, 0.6173, 0.3604], ["O", "4e", 0.3891, 0.5667, 0.0768], ["O", "4e", 0.4563, 0.5881, 0.6285]], "relaxed_in": "PBEsol", "starting_structure": "a measured one from the Crystallography Open Database", "before_relaxation": {"space_group": "P2_1/c", "cell": {"a": 6.936, "b": 15.878, "c": 9.605, "beta": 110.77}, "sites": [["Pb", "4e", 0.0065, 0.1779, 0.4249], ["Pb", "4e", 0.1447, 0.0603, 0.7964], ["Pb", "4e", 0.3497, 0.0714, 0.2047], ["Pb", "4e", 0.4379, 0.6756, 0.9053], ["B", "4e", 0.2041, 0.2479, 0.2257], ["B", "4e", 0.263, 0.5039, 0.9989], ["S", "4e", 0.2847, 0.6338, 0.512], ["O", "4e", 0.0576, 0.1973, 0.7388], ["O", "4e", 0.0853, 0.5986, 0.4966], ["O", "4e", 0.1791, 0.5066, 0.8438], ["O", "4e", 0.2309, 0.0648, 0.5754], ["O", "4e", 0.2607, 0.2471, 0.1042], ["O", "4e", 0.2796, 0.1848, 0.3329], ["O", "4e", 0.2956, 0.7232, 0.5596], ["O", "4e", 0.3177, 0.631, 0.369], ["O", "4e", 0.3844, 0.5701, 0.0724], ["O", "4e", 0.4489, 0.589, 0.6284]]}}, "measured": ["Measured at 294 K: a = 6.936 Å, b = 15.878 Å, c = 9.605 Å and β = 110.77° (Ruan et al., Journal of Solid State Chemistry, 2018; COD 1561146). The relaxed volume is 0.3% larger. In the measured cell, the relaxed fractional coordinates put every atom within 0.24 Å of its measured place."], "notes_on_the_results": {"notes": ["Relaxed Pb₄(BO₃)₂(SO₄): space group P2_1/c, 68 atoms in the primitive cell, 14.59 Å³ per atom, 6.98 g/cm³", "Neighbours: Pb1 has 7 O (5 at 2.33 to 2.63 and 2 at 2.97 to 3.04 Å) [1 more O at 3.26 Å]. Pb2 has 5 O at 2.31 to 2.87 Å [1 more O at 3.09 Å]. Pb3 has 6 O at 2.29 to 2.94 Å [1 more O at 3.02 Å]. Pb4 has 6 O (5 at 2.42 to 2.63 and 1 at 2.98 Å) [1 more O at 3.10 Å]. B1 and B2 have 3 O at 1.37 to 1.40 Å. S has 4 O (1 at 1.48, 1 at 1.49 and 2 at 1.50 Å). O1 has 1 B at 1.38 Å and 3 Pb (1 at 2.31, 1 at 2.61 and 1 at 2.97 Å). O2 and O8 have 1 S at 1.48 to 1.49 Å and 1 Pb at 2.71 to 2.87 Å (S–O–Pb 129 to 140°). O3 and O9 have 1 B at 1.38 to 1.39 Å and 2 Pb at 2.29 to 2.43 Å. O4 and O6 have 1 B at 1.39 to 1.40 Å and 3 Pb at 2.35 to 2.63 Å. O5 has 1 B at 1.37 Å and 3 Pb (1 at 2.33, 1 at 2.45 and 1 at 2.94 Å). O7 has 1 S at 1.50 Å and 2 Pb at 2.63 Å. O10 has 1 S at 1.50 Å and 3 Pb (1 at 2.69, 1 at 2.76 and 1 at 2.98 Å). The shortest Pb–B distance is 2.87 Å and Pb–Pb 3.57 Å.", "Formation energy: −1.698 eV per atom, from fcc Pb (space group Fm-3m), α-rhombohedral B (space group R-3m), orthorhombic S₈ (space group Fddd) and O₂ molecules.", "Magnetism: no moments survive from a start with parallel spins.", "Band gap (PBEsol): 2.96 eV, indirect, from the zone-boundary point k = (0, 0.5, 0.5) to Γ. The least direct gap is 3.09 eV, at Γ. Spin–orbit coupling, which is left out, may narrow this gap. In our tests on 186 insulators with lead, pooled over methods from PBE and r²SCAN to hybrids and G₀W₀, it took 0.3 eV off the gap in the median, and up to 1.4. Here k is in the reciprocal axes of the conventional cell."]}, "run_times": {"this_calculation": ["The learned potential PET-MAD, first guess at the structure, which DFT may not use (68 atoms): 17 s on 4 vCPUs (Intel Xeon).", "PBEsol single point (68 atoms, 12 k-points, spin-polarised): 28 s on 16 vCPUs (Intel Xeon).", "PBEsol relaxation, 2 runs (68 atoms): 35 s (40 k-points, 2 steps) and 74 s (12 k-points, 10 steps) on 16 vCPUs.", "PBEsol single point with band energies, 2 runs (68 atoms, 12 k-points): 34 s (bands at 25 k-points) and 69 s (bands at 49 k-points) on 16 vCPUs (Intel Xeon).", "Together these used 65 vCPU-minutes."]}}